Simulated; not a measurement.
{"formula": "Pd8ZnSi2", "space_group": "C2/m", "property": "Bader charges", "method": {"name": "r²SCAN, with Bader's analysis of the density", "program": "our DFT code", "known_error": "In our tests on over 100 crystals, our DFT code's and VASP's mean charges of an element differed by 0.01 e in the median, and by about 0.3 e at most, in perchlorates, where our DFT code's match a calculation with all the electrons."}, "notes": ["Sites are numbered by element in the order of the structure's list, and are given only where an element's atoms differ by 0.05 e or more.", "A Bader charge is not an oxidation state: in a salt it's usually smaller, and in an alloy it also counts how the atoms share the space.", "Our own script averages the atoms' charges, and gives any maximum of the density on a bond between two like atoms of a non-metal or metalloid to those atoms.", "Electrons between the atoms, as in an electride, count as an atom's unless the density has a maximum there."], "values": {"mean_charges_e": {"Pd": -0.32, "Zn": 0.45, "Si": 1.04}, "charges_of_unlike_sites_e": {"Pd1": -0.28, "Pd2": -0.37, "Pd3": -0.26, "Pd4": -0.35}, "mean_basin_volumes_Å3": {"Pd": 16.2, "Zn": 11.9, "Si": 9.5}}, "structure": {"cell": {"a": 14.501, "b": 3.932, "c": 5.963, "beta": 109.39}, "sites": [["Pd", "4i", 0.0951, 0, 0.4732], ["Pd", "4i", 0.1752, 0, 0.9631], ["Pd", "4i", 0.3017, 0, 0.6886], ["Pd", "4i", 0.4687, 0, 0.2357], ["Zn", "2a", 0, 0, 0], ["Si", "4i", 0.3176, 0, 0.3061]], "relaxed_in": "r²SCAN", "starting_structure": "a calculated one from the Alexandria database"}, "ground_state": {"method": "r²SCAN", "program": "our DFT code", "energy_above_hull_meV_per_atom": 46, "magnetic_order": "none"}, "run_times": {"this_property": ["Our DFT code, r²SCAN single point with Bader charges (11 atoms, 588 k-points): 25 s on 16 vCPUs (AMD EPYC)."]}}